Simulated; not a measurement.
{"reaction": "Mo(SiMe3)F5 → MoF5 + SiMe3", "what": "Loss of SiMe3 from pentafluoro(trimethylsilyl)molybdenum as a radical, in the gas", "ligands": {"SiMe3": "trimethylsilyl"}, "about": "Each species is calculated as one uncharged molecule in vacuum, in its lowest form found, whatever its form in a real solid, liquid or vapour. Molecules are chosen to fill series, and some have never been made.", "series": ["Loss of X from MoF5X as a radical, in the gas"], "method": {"program": "The DFT code, in Gaussian basis sets, with all electrons and scalar relativity (X2C).", "structures": "Shapes, conformers and spins were searched with the learned potential OrbMol-v2. The lowest few of each spin were then relaxed in PBE0-D3(BJ), which also gave the harmonic vibrations. That used x2c-TZVPPall on C and H, and the energies' basis on other atoms.", "energies": "Single points on those structures, each with a search for lower electronic states, in x2c-TZVPPall (quadruple zeta from K on) with added diffuse functions, and with no counterpoise correction. Open shells are unrestricted, and so is a singlet where that lowers it. Each species has the spin that is lowest in ωB97M-V, which is the main method. ωB97M(2) is a double hybrid. Its second-order term can fail badly for a partly filled d shell, above all in the first row.", "CCSD(T)": "On restricted Hartree–Fock orbitals, in x2c-TZVPPall, plus MP2's change on going to x2c-QZVPPall with added diffuse functions. Hf to Hg instead have cc-pwCVTZ-PP and cc-pwCVQZ-PP, with core potentials. The valence is correlated, with any shells just under it, and the rest is frozen. It isn't extrapolated to a complete basis.", "thermal_terms": "An ideal gas at 1 bar, of rigid rotors with PBE0-D3(BJ)'s unscaled harmonic vibrations. The entropy of modes under about 100 cm⁻¹ is damped by Grimme's formula. Only one conformer counts, so entropies and free energies of floppy molecules are rough. All the methods share these terms, and the spin–orbit shift.", "charges_and_bond_orders": "Intrinsic charges and spin populations come from the DFT code's own form of intrinsic atomic orbitals, and bond orders are Wiberg–Mayer indices in similar orbitals.", "spin_orbit_coupling": "Its shift is that of self-consistent two-component PBE0, in a triple-zeta basis with spin–orbit core potentials on heavy atoms. A light degenerate radical has its first-order lowering instead, and a free F, Cl or Br atom has its hydride's shift plus that lowering (an atom's from the DFT code's built-in PBE atom)."}, "check_against_measurements": "This reaction counts as unchecked, as the check had too few cases like it. On 30 measured transition metals' bond enthalpies (nearly all to F, Cl or methyl, and none of them to Zr or Hf), ωB97M-V is off by a mean of 18 kJ/mol (4.8%), and passes the marks that were set beforehand.", "check_of_the_search": "Of 139 random reactions that were searched again, with 2.5 times the effort and other random starts, 0 of 263 species and 2 of 32 saddles came out over 4 kJ/mol lower. The largest fall in a barrier was 41 kJ/mol (13%). The reaction enthalpies moved by a mean of 0.1 kJ/mol (0.04%). That leaves out 1 whose repeat hadn't ended.", "products_less_reactants": {"enthalpy_at_298_K_kJ_per_mol": {"ωB97M-V": 150.3, "PBE0-D3(BJ)": 135.2, "r²SCAN-D4": 147.5, "ωB97M(2)": 151.5, "CCSD(T)": 153.3}, "agreement": "The 5 values agree on its sign. They span 18 kJ/mol, or 12% of ωB97M-V's.", "its_parts_kJ_per_mol": {"ωB97M-V electronic energy": 158.5, "spin–orbit shift": -0.8, "PBE0-D3(BJ) zero-point energy": -8.2, "heating to 298 K": 0.8}, "PBE0-D3(BJ)_entropy_at_298_K_J_per_mol_K": 190, "ωB97M-V_Gibbs_energy_at_1_bar_kJ_per_mol": {"298 K": 94, "500 K": 54, "700 K": 16}, "D3(BJ)_dispersion's_part_of_PBE0's_value_kJ_per_mol": 19.1}, "the_broken_bond_in_PBE0-D3(BJ)": {"ligand": "SiMe3", "distances_Å": {"Mo–Si": 2.617}, "bond_order": 0.65, "relaxed_force_constant_N_per_m": 117, "ligand's_intrinsic_charge_e": 0.31, "ligand's_Bader_charge_e": 0.58, "electronic_energy_to_part_the_unrelaxed_fragments_kJ_per_mol": 217, "their_relaxation_afterwards_kJ_per_mol": {"the rest": -68, "the ligand": -5}}, "ceilings_on_the_rate": {"method": "A rough ceiling, as no path was searched: the equilibrium constant, times the rate at which the two products would rejoin if every collision of hard spheres 5 Å across did so, and at most kT/h. A barrier to rejoining, a change of spin or the need to line up makes the real rate lower, perhaps by powers of ten. It's the forward rate alone, in the high-pressure limit, so a small molecule at a reactor's pressure can be far slower, and a surface far faster. The rates aren't checked against measurements, and an error of 10 kJ/mol changes one 8-fold at 300 °C. The methods share their entropies, whose error can be tenfold too, and isn't in the spread.", "200 °C": {"log10_of_the_rate_per_s": {"ωB97M-V": 3.2, "PBE0-D3(BJ)": 4.8, "r²SCAN-D4": 3.5, "ωB97M(2)": 3.0, "CCSD(T)": 2.8}, "spread_across_methods_in_powers_of_ten": 2.0, "in_ωB97M-V": {"set_by": "the products' parting", "ΔH_kJ_per_mol": 148, "log10_of_the_prefactor_of_exp(−ΔH/RT)_per_s": 19.5}}, "300 °C": {"log10_of_the_rate_per_s": {"ωB97M-V": 6.0, "PBE0-D3(BJ)": 7.4, "r²SCAN-D4": 6.3, "ωB97M(2)": 5.9, "CCSD(T)": 5.8}, "spread_across_methods_in_powers_of_ten": 1.7, "in_ωB97M-V": {"set_by": "the products' parting", "ΔH_kJ_per_mol": 146, "log10_of_the_prefactor_of_exp(−ΔH/RT)_per_s": 19.4}}, "400 °C": {"log10_of_the_rate_per_s": {"ωB97M-V": 8.0, "PBE0-D3(BJ)": 9.2, "r²SCAN-D4": 8.3, "ωB97M(2)": 7.9, "CCSD(T)": 7.8}, "spread_across_methods_in_powers_of_ten": 1.4, "in_ωB97M-V": {"set_by": "the products' parting", "ΔH_kJ_per_mol": 145, "log10_of_the_prefactor_of_exp(−ΔH/RT)_per_s": 19.3}}}, "species": [{"species": "Mo(SiMe3)F5", "name": "pentafluoro(trimethylsilyl)molybdenum", "formula": "C3H9F5MoSi", "spin": "singlet", "starts_relaxed": {"by the learned potential": 24, "by DFT, until clearly higher": 1}, "in_PBE0-D3(BJ)": {"bonds_to_the_centre": [{"ligand": "SiMe3", "count": 1, "distances_Å": {"Mo–Si": 2.617}, "bond_order": 0.65, "relaxed_force_constant_N_per_m": 117, "ligand's_intrinsic_charge_e": 0.31}, {"ligand": "F", "count": 2, "distances_Å": {"Mo–F": 1.86}, "bond_order": 0.74, "relaxed_force_constant_N_per_m": 301, "ligand's_intrinsic_charge_e": -0.46}, {"ligand": "F", "count": 3, "distances_Å": {"Mo–F": 1.84}, "bond_order": 0.78, "relaxed_force_constant_N_per_m": 406, "ligand's_intrinsic_charge_e": -0.44}], "angles_degrees": {"F–Mo–F": [81, 85, 99, 129, 146], "F–Mo–Si": [73, 77, 126]}, "centre's_charge_e": {"intrinsic": 1.94, "Bader": 2.44}, "dipole_moment_D": 4.31, "highest_filled_level_eV": -7.7, "orbital_gap_eV": 3.82, "zero_point_energy_kJ_per_mol": 324.6, "entropy_at_298_K_J_per_mol_K": 509, "strongest_harmonic_infrared_bands_[cm⁻¹,km/mol]": [[620, 100], [679, 110], [711, 406], [854, 201], [877, 194]], "atoms_Å": "Mo 0.000 0.000 0.000; C 3.272 -1.339 -0.998; Si 1.503 -1.901 -0.987; C 0.815 -2.146 -2.700; C 1.211 -3.328 0.174; H 3.619 -1.117 0.011; H 3.395 -0.446 -1.611; H 3.896 -2.135 -1.414; H 0.897 -1.232 -3.290; H -0.229 -2.458 -2.674; H 1.397 -2.922 -3.205; H 1.819 -4.176 -0.153; H 1.513 -3.075 1.192; H 0.165 -3.634 0.181; F 1.187 0.918 -1.098; F -1.205 1.021 -0.945; F 1.493 0.017 1.108; F -0.847 -0.029 1.634; F -1.122 -1.408 -0.417"}}, {"species": "MoF5", "name": "molybdenum pentafluoride", "formula": "F5Mo", "spin": "doublet", "⟨S²⟩_in_ωB97M-V": 0.752, "starts_relaxed": {"by the learned potential": 16, "by DFT, until clearly higher": 6}, "in_PBE0-D3(BJ)": {"bonds_to_the_centre": [{"ligand": "F", "count": 2, "distances_Å": {"Mo–F": 1.809}, "bond_order": 0.88, "relaxed_force_constant_N_per_m": 308, "ligand's_intrinsic_charge_e": -0.41}, {"ligand": "F", "count": 2, "distances_Å": {"Mo–F": 1.863}, "bond_order": 0.75, "relaxed_force_constant_N_per_m": 431, "ligand's_intrinsic_charge_e": -0.48}, {"ligand": "F", "count": 1, "distances_Å": {"Mo–F": 1.789}, "bond_order": 0.9, "relaxed_force_constant_N_per_m": 513, "ligand's_intrinsic_charge_e": -0.38}], "angles_degrees": {"F–Mo–F": [89, 90, 91, 111, 124, 178]}, "centre's_charge_e": {"intrinsic": 2.16, "Bader": 2.9}, "centre's_intrinsic_spin_population": 0.84, "dipole_moment_D": 0.72, "highest_filled_level_eV": -8.03, "orbital_gap_eV": 3.21, "zero_point_energy_kJ_per_mol": 29.0, "entropy_at_298_K_J_per_mol_K": 363, "strongest_harmonic_infrared_bands_[cm⁻¹,km/mol]": [[218, 48], [236, 8], [660, 242], [703, 349], [776, 226]], "atoms_Å": "Mo 0.000 0.000 0.000; F -1.335 -0.711 -0.993; F 1.244 -0.888 -1.066; F 0.786 1.570 -0.342; F -1.269 0.837 1.077; F 0.437 -1.081 1.383"}}, {"species": "SiMe3", "name": "trimethylsilyl radical", "formula": "C3H9Si", "smiles": "C[Si](C)C", "spin": "doublet", "⟨S²⟩_in_ωB97M-V": 0.751}], "run_times": ["search over shapes, conformers and spins, with the learned potential OrbMol-v2, 3 runs (6 to 19 atoms): 18 to 93 s each on 4 vCPUs (AMD EPYC, Intel Xeon).", "PBE0-D3(BJ) relaxations and vibrations, in the DFT code (19 atoms): 323 s on 8 vCPUs (AMD EPYC).", "single points in four functionals, with PBE0's charges and bond orders, in the DFT code (19 atoms): 346 s on 8 vCPUs (AMD EPYC).", "PBE0-D3(BJ) relaxations and vibrations, in the DFT code, 2 runs (6 to 13 atoms): 36 to 1,062 s each on 4 vCPUs (AMD EPYC).", "single points in four functionals, with PBE0's charges and bond orders, in the DFT code, 2 runs (6 to 13 atoms): 38 to 83 s each on 4 vCPUs (AMD EPYC).", "PBE0 single points without and with spin–orbit coupling, in the DFT code (19 atoms): 24 s on 8 vCPUs (AMD EPYC).", "CCSD(T) in a triple-zeta basis, and MP2 in a quadruple-zeta one, in the DFT code (19 atoms): 29 s on one H200.", "PBE0 single points without and with spin–orbit coupling, in the DFT code, 2 runs (6 to 13 atoms): 22 to 39 s each on 4 vCPUs (AMD EPYC).", "CCSD(T) in a triple-zeta basis, and MP2 in a quadruple-zeta one, in the DFT code (6 atoms): 428 s on 8 vCPUs (AMD EPYC).", "CCSD(T) in a triple-zeta basis, and MP2 in a quadruple-zeta one, in the DFT code (13 atoms): 49 s on 16 vCPUs (AMD EPYC).", "PBE0-D3(BJ) single points of the two unrelaxed fragments, in the DFT code (6 atoms): 7 s on 8 vCPUs (AMD EPYC)."]}